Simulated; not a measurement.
{"property": "adsorption energy", "adsorbate": "RuCp2", "adsorbate_name": "bis(cyclopentadienyl)ruthenium", "adsorbate_formula": "C10H10Ru", "surface": "Ir(111), with a quarter layer of O in fcc hollows (2×2)", "series": ["Adsorption of compounds of Ru on Ir(111), with a quarter layer of O in fcc hollows (2×2), changing the ligands", "Adsorption of the compounds MCp2 on Ir(111), with a quarter layer of O in fcc hollows (2×2), changing the central atom M", "Adsorption of RuCp2 on metals with adsorbed O, changing the metal, with its usual cover of O"], "definition": "The energy of the slab with one adsorbate, less those of the relaxed clean slab and the free adsorbate, so that a negative one means binding. It has no zero-point, thermal or spin–orbit term.", "method": "Plane-wave PAW DFT, with a dipole correction and Gaussian smearing of 0.2 eV, extrapolated to none. r²SCAN+rVV10 relaxed the slabs at a cutoff of 570 eV with a shifted 2×2 mesh, and their energies are single points with a shifted 3×3 mesh. rev-vdW-DF2 and vdW-DF2 each relaxed the lowest structure and its references again, with no search of its own (so a looser form may be lower in it) and with the slab scaled to its own lattice, at 510 eV (570 for vdW-DF2). The free adsorbate is in a box, at Γ with 0.01 eV of smearing, relaxed from a conformer that the learned potential OrbMol chose. The DFT code's cutoffs are the middle of a smooth edge, and its single points have its search for lower electronic states. The slab's runs have no spin, and that with the adsorbate was tested for a magnetic state.", "slab": "The slab was cut from the bulk crystal, with 4 atomic layers. The lowest 2 are held at the bulk's places. Its cell has 64 Ir and 4 O, and one adsorbate on one side, which is 0.98 per nm².", "search": "The learned potential PET-MAD with D3 and another learned potential proposed poses from 240 starts and 48 further moves. DFT took a few steps in 14 trials, and went on to relax 4. The search was for the whole molecule, and didn't look for its reactions, whose products may lie much lower. A further search with PET-MAD, from 80 more starts, let the molecule's ligands slip on its metal, and DFT's trials include its best whole poses. Starts were put in contact, so a barrier may lie between the gas and a structure here.", "known_errors": "This sort of face wasn't checked against measurements. On others r²SCAN+rVV10 mostly bound small adsorbates too strongly, with mean errors of 23% for atoms, radicals and CO on bare metals, 31% for other molecules there and 41% on bare conducting compounds. Against the RPA on its own structures, on Cu, Ru, Mo and TiN, r²SCAN+rVV10 bound molecules more strongly by 0.42 eV on average (44%, in 38 cases), and atoms and radicals by 0.45 eV (12%, in 17). rev-vdW-DF2 did so by 21% and 13%. In 70 random cases, two searches that were at least as thorough as this one differed by over 0.05 eV in five (by up to 1.2 eV, or about 50%), and in a sixth only one of them found a minimum with the molecule whole. So a lower structure is missed in a few per cent or more. In 25 cases, 1.3 to 2 times the area moved the energy by 0.02 eV on average (1%), and 0.19 at most. On ten metallic faces two more held layers moved CO's and O's energies by 0.06 eV on average (2%), and by 0.13 at most. ", "doubts": ["Some of these results are doubtful; see the notes after them."], "adsorption_energy_eV": {"r²SCAN+rVV10": -1.25, "rev-vdW-DF2": -0.96, "vdW-DF2": -0.69}, "agreement": "The 3 functionals agree on the sign. They span 0.56 eV, or 45% of r²SCAN+rVV10's value.", "in_r²SCAN+rVV10": {"geometry": {"about": "A bond here is a distance within 0.4 Å of the sum of two covalent radii, or 0.3 Å with H.", "binding": "1 of its C is bonded to 1 Ir of the surface. Within the adsorbate 1 Ru–H bond formed.", "bonds_to_the_surface": {"adsorbate C (which had bonds to 2 C, 1 H and 1 Ru) to surface Ir": {"ang": [2.1], "bond_index_ICOBI": [0.52]}}, "height_of_its_lowest_C_over_the_outermost_O_ang": 0.95, "its_most_changed_bonds_free_and_adsorbed_ang": {"C–H": [[1.079, 1.287], [1.079, 1.082], [1.079, 1.08], [1.079, 1.079]], "C–C": [[1.429, 1.473], [1.429, 1.472], [1.429, 1.411], [1.429, 1.412]], "Ru–C": [[2.177, 2.215], [2.177, 2.21], [2.177, 2.204], [2.177, 2.199]]}, "largest_move_in_the_slab_but_for_H_ang": {"Ir": 0.15}, "shortest_distance_to_its_periodic_images_ang": 5.64}, "parts_of_the_energy_eV": {"straining_the_slab": 0.16, "straining_the_adsorbate": 1.92, "between_its_periodic_images_without_the_slab": 0.0, "joining_the_two_in_those_shapes": -3.33}, "rVV10's_term_within_the_whole_eV": -0.83, "bader_charges_e": {"net_on_the_adsorbate's_atoms": 0.38, "at_its_closest_bonds_before_and_after": {"adsorbate C (which had bonds to 2 C, 1 H and 1 Ru)": [-0.11, -0.2], "surface Ir": [-0.06, 0.09]}}, "dipole_of_the_free_adsorbate_debye": 0.0, "work_function_clean_and_covered_eV": [5.76, 3.65], "d_band_centre_of_the_clean_site_from_the_fermi_level_eV": {"Ir": -2.27}, "structure": {"about": "In Å, from the slab's nearest atom, with z along the outward normal.", "cell_ang": [[10.844, 0.0, 0.0], [-5.422, 9.391, 0.0], [0.0, 0.0, 29.0]], "adsorbate": ["Ru 1.07 -0.52 3.85", "C 1.98 -2.35 4.71", "C 2.01 -1.29 5.67", "C 2.80 -0.22 5.14", "C 3.25 -0.61 3.84", "C 2.74 -1.92 3.58", "H 1.46 -3.28 4.80", "H 1.51 -1.30 6.63", "H 3.01 0.71 5.63", "H 3.85 -0.02 3.17", "H 2.88 -2.48 2.67", "C -0.41 1.07 4.21", "C -1.09 -0.19 4.22", "C -0.91 -0.81 2.97", "C -0.11 0.07 2.10", "C 0.19 1.24 2.94", "H -0.36 1.77 5.02", "H -1.63 -0.61 5.06", "H -1.27 -1.78 2.68", "H 1.02 -0.54 2.05", "H 0.79 2.08 2.63"], "nearest_atoms_of_the_slab": ["Ir 0.00 0.00 0.00", "O 0.01 -3.15 1.15", "O 2.73 1.57 1.15", "Ir 2.73 -0.06 -0.08", "Ir 1.32 2.38 -0.10", "Ir 1.42 -2.33 -0.09", "Ir -1.40 -2.33 -0.10", "Ir 4.03 -2.33 -0.07", "O 5.43 -3.14 1.16", "O -2.70 1.56 1.14", "Ir -1.30 2.39 -0.08", "Ir -2.72 -0.07 -0.08", "Ir 2.72 -4.70 -0.14", "Ir 5.43 -0.01 -0.14", "Ir 0.01 4.64 -0.07"]}}, "as_the_other_functionals_relaxed_it": {"rev-vdW-DF2": {"lattice_longer_by_percent": 0.6, "bond_from_its_C_to_Ir_ang": 2.12}, "vdW-DF2": {"lattice_longer_by_percent": 4.0, "binding": "No atom of it is within bonding distance of the surface, and it has no ordinary hydrogen bond.", "distance_from_its_H_to_Ir_ang": 2.97}}, "orbital_levels_from_the_vacuum_eV": {"about": "An empty level within 1.2 eV of the vacuum is left out.", "r²SCAN+rVV10": {"free_adsorbate": {"highest_filled": -4.82}}}, "notes_on_the_results": {"doubts": ["It counts as whole, but has 1 C–H bond stretched by over 18%, and so has gone part of the way to a reaction."]}, "runs_below": "They are those on the slab with its adsorbate, and any that ran out of memory. The references' had like inputs, and are left out with their warnings. The first steps were stopped after six on purpose, which the DFT code can call a failure.", "run_times": ["relaxations with a learned potential, and not DFT (89 atoms): 27 s on one shared H100.", "search for poses with the learned potential PET-MAD-S 1.6.0 and D3, 2 runs (89 atoms): 1,454 to 1,476 s each on 16 vCPUs (AMD EPYC).", "r²SCAN+rVV10 first steps from several poses in the DFT code, 4 runs (89 atoms): 561 to 1,709 s each on 8 vCPUs (AMD EPYC, Intel Xeon).", "r²SCAN+rVV10 relaxation, 4 runs (89 atoms): 1,079 to 3,537 s each on 8 vCPUs (AMD EPYC, Intel Xeon).", "r²SCAN+rVV10 single point (89 atoms): 7,252 s on 16 vCPUs (Intel Xeon).", "rev-vdW-DF2 relaxation (89 atoms): 1,954 s on 8 vCPUs (Intel Xeon).", "rev-vdW-DF2 single point (89 atoms): 139 s on 8 vCPUs (AMD EPYC).", "vdW-DF2 relaxation (89 atoms): 886 s on 8 vCPUs (AMD EPYC).", "vdW-DF2 single point (89 atoms): 368 s on 16 vCPUs (Intel Xeon)."]}